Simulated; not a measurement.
{"film": "amorphous InGaZnO₄ of low density (5.53 g/cm³)", "defect": "one H in an oxygen vacancy", "method": "Plane-wave PAW DFT in VASP 6.6.1, with the potentials In_d, Ga_d_GW, Zn, O and H, at 450 eV, in a periodic amorphous cell of about 72 metal atoms, made self-consistent at the one k-point (¼, ¼, ¼). Each run begins with a rough one in PBEsol, which in a charged cell gives a BRMIX warning, as it starts from neutral atoms. Every run is a single point at a structure that r²SCAN relaxed in our DFT code, in a cell that a learned potential had quenched. A defect's structure is a minimum from a search about one site. It needn't be the lowest there, nor its charge the stable one. The cell has one defect for about 100 O, and a uniform background cancels any charge. Its O are matched to the perfect film's by the least movement, which also names any vacant site, and a distance from the defect is from the nearest of that site and its H. r²SCAN and LAK are meta-GGAs, and HSE06 is a screened hybrid. A hyperfine coupling, as ESR or ENDOR sees it, is between the cell's one unpaired electron and a nucleus, with the atoms at rest, scalar relativity and no spin–orbit coupling. It has an isotropic (Fermi contact) part and a dipolar one, and its principal values include both. The core's polarisation is included for O, and left out for the metals. The nuclear g-factors are 5.586 for ¹H, −0.758 for ¹⁷O, 1.231 for ¹¹⁵In, 1.344 for ⁶⁹Ga and 0.350 for ⁶⁷Zn, from PySCF's table. An atom's spin is that within its own sphere, so the atoms' spins add up to less than one, and H's small sphere holds only about 37% of a neutral H atom's. The spread is the share of the atoms over which the spin lies, by the participation ratio of their spins' sizes. The pattern's standard deviation is that in field of all the ESR lines together, resolved splittings included, from the couplings of all the cell's In, Ga and H, taken as those isotopes, over all directions, at a g of 2 and in a much greater field. It isn't one line's width, and where one nucleus gives most of it, ESR may see separate lines. In, Ga and Zn count as bonded to O within 2.65, 2.35 and 2.5 Å, and to H within 2.45, 2.2 and 2.25, and H to O within 1.3. Sites with no such form, which can be most of them, give no value. Two sites that lead to one form count once, and a quantity is over those that have it in all its methods.", "film's_making": "The film is modelled by 8 cubic, periodic and stoichiometric cells of 168 atoms, with no surface and no hydrogen of their own. A learned potential cooled each from a melt, at 10 K/ps from 1,900 to 700 K, in a swollen box that it then released, which left it less dense, with wider voids. r²SCAN relaxed the cells to zero pressure, though a cube keeps a shear stress of about 1 GPa, and aged them: it put a vacancy (neutral, and +2) or a proton at each O, or a hydride beside each metal atom, relaxed, undid that and relaxed again, and kept any form that was over 0.04 eV lower with no O–O or metal–metal bond. A wider search can still find lower ones. A sputtered or ALD film isn't made so, and its structure may differ.", "known_errors": "Such a form is almost never the stable one, and many sites have none. Of about 2,100, 99% lay over the mean of the two neighbouring charges in HSE06, and a neutral H atom by 1.7 to 3.2 eV. In eight small radicals in r²SCAN, each element's largest principal values were on average within 3% of those of PySCF with all electrons. In another, whose spin lies in a p orbital of O, r²SCAN's isotropic part there was 50% too large, and HSE06's 4%. At a Zn with spin in its d shell, the core's term that is left out can exceed the isotropic coupling. In six defects' cells in r²SCAN, four k-points moved the largest isotropic coupling by at most 3%, though in three the gap closed, so a larger cell, which wasn't tried, might not hold the electron so. LAK's and HSE06's values are at r²SCAN's structure, and would differ at their own. No second code has repeated a film.", "lab_check": "Against the largest principal values at ten nuclei, of interstitial Zn in ZnSe, H in CaF₂, muonium in MgO and the radicals ZnH, GaO and InO, HSE06's median miss was 5%, with eight within 30%, which passes our bars of 15% and three quarters. r²SCAN's was 5%, and LAK's 6%. But the only Ga and In among them, in GaO and InO, were 46 and 68% too small in HSE06, 30 and 44% in r²SCAN, and 10 and 12% in LAK. We found no measured coupling of a vacancy, or in a film.", "summary_of": "Hyperfine couplings", "density_g/cm³": 5.53, "cells": 8, "the standard deviation of the whole ESR pattern at charge 0 (with one electron trapped on metals), in mT": {"values": 26, "how_many_of_those_are_of_a_form_that": {"lies over another that a wider search found at its site": 7, "is shallow in r²SCAN, and may ionise in a larger cell": 14, "relaxes to another structure in HSE06": 3}, "mean": {"r²SCAN": 415.2, "LAK": 428.8, "HSE06": 443.3}, "standard_deviation": {"r²SCAN": 216.3, "LAK": 231.3, "HSE06": 230.4}, "least": {"r²SCAN": 55.9, "LAK": 57.4, "HSE06": 58.0}, "most": {"r²SCAN": 882.0, "LAK": 934.0, "HSE06": 916.3}}, "¹H's isotropic coupling at an H that isn't a hydroxyl's at charge 0 (with one electron trapped on metals), in MHz": {"values": 26, "how_many_of_those_are_of_a_form_that": {"lies over another that a wider search found at its site": 7, "is shallow in r²SCAN, and may ionise in a larger cell": 14, "relaxes to another structure in HSE06": 3}, "mean": {"r²SCAN": 68, "LAK": 64, "HSE06": 60}, "standard_deviation": {"r²SCAN": 61, "LAK": 57, "HSE06": 56}, "least": {"r²SCAN": 5, "LAK": 4, "HSE06": 4}, "most": {"r²SCAN": 220, "LAK": 210, "HSE06": 199}, "mean_by_the_atom's_neighbours,_or_for_a_hydroxyl's_H_by_its_O's": {"Ga (3 values)": {"r²SCAN": 17, "LAK": 17, "HSE06": 15}, "InGa (5 values)": {"r²SCAN": 36, "LAK": 34, "HSE06": 32}, "InZn (6 values)": {"r²SCAN": 105, "LAK": 97, "HSE06": 92}, "Zn2 (3 values)": {"r²SCAN": 131, "LAK": 126, "HSE06": 115}}}, "¹¹⁵In's isotropic coupling at the metal with the most spin at charge 0 (with one electron trapped on metals), in MHz": {"values": 21, "how_many_of_those_are_of_a_form_that": {"is shallow in r²SCAN, and may ionise in a larger cell": 11, "lies over another that a wider search found at its site": 6, "relaxes to another structure in HSE06": 1}, "mean": {"r²SCAN": 4765, "LAK": 4929, "HSE06": 5100}, "standard_deviation": {"r²SCAN": 1565, "LAK": 1739, "HSE06": 1642}, "least": {"r²SCAN": 2484, "LAK": 2350, "HSE06": 2587}, "most": {"r²SCAN": 8593, "LAK": 9100, "HSE06": 8928}, "mean_by_the_atom's_neighbours,_or_for_a_hydroxyl's_H_by_its_O's": {"3 O (5 values)": {"r²SCAN": 6022, "LAK": 6345, "HSE06": 6330}, "4 O (8 values)": {"r²SCAN": 4424, "LAK": 4580, "HSE06": 4772}, "4 O and 1 H (3 values)": {"r²SCAN": 4260, "LAK": 4370, "HSE06": 4663}, "5 O (3 values)": {"r²SCAN": 3716, "LAK": 3717, "HSE06": 4058}}}, "⁶⁹Ga's isotropic coupling at the metal with the most spin at charge 0 (with one electron trapped on metals), in MHz": {"values": 4, "how_many_of_those_are_of_a_form_that": {"lies over another that a wider search found at its site": 1, "is shallow in r²SCAN, and may ionise in a larger cell": 2, "relaxes to another structure in HSE06": 2}, "mean": {"r²SCAN": 2083, "LAK": 2199, "HSE06": 2178}, "standard_deviation": {"r²SCAN": 903, "LAK": 986, "HSE06": 920}, "least": {"r²SCAN": 1327, "LAK": 1374, "HSE06": 1380}}}